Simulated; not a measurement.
{"formula": "C22H22CoN8O6S2", "space_group": "P-1", "property": "band gap and magnetic moments under pressure", "method": {"name": "r²SCAN+rVV10, from cells of slightly less and more volume with the shape and atoms relaxed, at 0 K", "program": "dft", "known_error": "In our tests of r²SCAN on nine mostly stiff crystals without moments, the gap's dE/d ln V was on average 1.0 eV from the measured one and its dE/dP 7 meV per GPa, though a soft crystal's error per GPa can be many times that, and those tests say nothing of a magnet's slopes."}, "notes": ["Its molecules, chains or layers are only weakly bound to one another, so the modulus, and any slope per GPa, is rough.", "The remaining notes are on the crystal's structure and ground state.", "Without a U, the gap in r²SCAN+rVV10 of a compound with moments on an open d shell can be several times too narrow.", "r²SCAN+rVV10 can choose the wrong magnetic order, or give one to a crystal that really has none."], "caution": "Some of these results are doubtful; see the notes after them.", "structure": {"cell": {"a": 7.833, "b": 9.587, "c": 9.88, "alpha": 59.88, "beta": 85.89, "gamma": 75.34}, "sites": [["Co", "1a", 0, 0, 0], ["C", "2i", 0.16, 0.174, 0.6856], ["C", "2i", 0.1366, 0.9377, 0.7236], ["C", "2i", 0.1793, 0.2522, 0.008], ["C", "2i", 0.1877, 0.0209, 0.5742], ["C", "2i", 0.2458, 0.609, 0.6227], ["C", "2i", 0.2577, 0.5947, 0.4909], ["C", "2i", 0.3297, 0.9994, 0.1583], ["C", "2i", 0.4116, 0.1007, 0.1746], ["C", "2i", 0.397, 0.5554, 0.7216], ["C", "2i", 0.4224, 0.5282, 0.4498], ["C", "2i", 0.4419, 0.5141, 0.3124], ["O", "2i", 0.1426, 0.4684, 0.2694], ["O", "2i", 0.171, 0.7528, 0.1407], ["O", "2i", 0.3253, 0.5669, 0.0463], ["N", "2i", 0.1189, 0.0347, 0.7917], ["N", "2i", 0.1842, 0.0953, 0.0538], ["N", "2i", 0.2026, 0.1704, 0.5527], ["N", "2i", 0.3144, 0.2599, 0.0785], ["H", "2i", 0.0825, 0.361, 0.9251], ["H", "2i", 0.1577, 0.2788, 0.7001], ["H", "2i", 0.1126, 0.8154, 0.7875], ["H", "2i", 0.1183, 0.6595, 0.6523], ["H", "2i", 0.1404, 0.6358, 0.4163], ["H", "2i", 0.2161, 0.2713, 0.448], ["H", "2i", 0.2135, 0.989, 0.4832], ["H", "2i", 0.3356, 0.3669, 0.0656], ["H", "2i", 0.3653, 0.8658, 0.2125], ["H", "2i", 0.3873, 0.5677, 0.8251], ["H", "2i", 0.4712, 0.9244, 0.7579], ["S", "2i", 0.2565, 0.5812, 0.1811]], "relaxed_in": "r²SCAN+rVV10", "starting_structure": "a measured one from the Crystallography Open Database"}, "values": {"gap_slope_with_pressure_meV_per_GPa": -17.2, "gap_slope_with_log_volume_eV": 0.2, "least_direct_gap_slope_with_log_volume_eV": 0.2, "log_moment_slope_with_log_volume": -0.02, "hydrostatic_bulk_modulus_GPa": 11.6}, "ground_state": {"method": "r²SCAN+rVV10", "program": "dft", "energy_above_hull_meV_per_atom": 222, "band_gap_eV": 1.74, "magnetic_order": "ferromagnetic", "kind_of_order_is_decided_in_this_method": false}, "notes_on_the_results": {"notes": ["With 2% less and more volume (steps of 0.02 in ln V), and the shape and atoms relaxed, in the same magnetic order, the pressure changes by +0.26 and −0.20 GPa, which is a bulk modulus of 11.6 GPa. Each 1% of volume changes a by 0.78%, b by 0.21% and c by 0.03%, and the angles too.", "The r²SCAN+rVV10 gap changes by −6 meV when squeezed and by +2 meV when stretched, so dE/d ln V is 0.20 eV and dE/dP is −17.2 meV per GPa. The two sides differ, so that slope is rough.", "The gap stays direct, so the least direct gap has nearly the same slope.", "The integral of the spin density's size, which is 0.05 μB per atom, changes by +0.04% when squeezed and by −0.04% when stretched, so d ln m/d ln V is −0.02. The net moment doesn't change.", "A slope of under 1 eV in the volume is within the method's error, so even its sign is unsure.", "The remaining notes are on the crystal's structure and ground state.", "The magnetic order is undecided, since the lowest states are too close to rank with confidence. The spins lie 7.8 Å or more apart and hardly couple, so they would be paramagnetic at all but the lowest temperatures.", "With one of its ions in another spin state, the crystal lies lower than in the state to which the values belong."]}, "run_times": {"this_property": ["r²SCAN+rVV10 relaxation in a fixed cell, 11 runs (61 atoms, 72 k-points, spin-polarised): from 82 s (1 step) to 6.0 min (9 steps) on 16 vCPUs (AMD EPYC), summing to 43 min.", "r²SCAN+rVV10 single point with band energies, 3 runs (61 atoms, 72 k-points, bands at 66 k-points, spin-polarised): 86 s to 2.4 min each on 16 vCPUs (AMD EPYC), summing to 5.7 min.", "Together these used 13 vCPU-hours."]}}